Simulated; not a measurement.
{"formula": "Bi2TeS2", "space_group": "R3m", "property": "point defect", "of": {"defect": "Pb on Bi's site", "site": ["Bi", "3a", 0, 0, 0.2097]}, "method": {"name": "HSE06 supercell at one k-point, with the atoms held where r²SCAN+rVV10 left them after a search in PBEsol, and corrected for its size", "program": "VASP 6.6.1, with our DFT code for the band gap and the permittivities, our DFT code for the step to the valence-band top, and pydefect 0.10.1 for the correction", "known_error": "Only two deep acceptors' levels were checked, which were 0.06 and 0.13 eV deeper than measured. Any check of this hybrid's levels against measurement, here or in the notes, used r²SCAN's step from the supercell's highest filled level to the valence-band top. None was repeated with the hybrid's own step, which is used here. That step is calculated in our DFT code, and is taken to be the same in VASP."}, "notes": ["Charges from +3 to −1 were calculated, in a supercell of 50 atoms whose images lie 10.9 Å apart. There, at one mean-value k-point, away from Γ, VASP relaxed 19 defect structures with PBEsol, and then, with r²SCAN+rVV10, the best at each charge that the defect held. A relaxation stops, often at its first step in the second functional, once it is predicted to gain under 4 meV more in the first or 8 meV in the second, and that gain is counted. One that runs out of steps may have up to 50 meV left. The size correction (after Kumagai and Oba) uses a static permittivity of 14 to 89 by axis. Of two sites it is on the one that is lowest at a charge of −1, by 0.18 eV in PBEsol. Its other charges were started only there, and on another site its levels may differ.", "This Pb has no valence electron left to give once the defect's charge is +1, so at +3 the further holes are on the host's atoms. Only the nearest neighbours are listed, so longer bonds may be left out.", "The remaining notes are on the crystal's structure and ground state.", "The ground state's two gaps alone don't show whether spin–orbit coupling has inverted the bands.", "Without spin–orbit coupling, the gap in r²SCAN+rVV10 of a compound of Pb, Bi or Po can be far wider than the real one, as it is in PbTe and Bi₂Te₃.", "With spin–orbit coupling a gap in r²SCAN+rVV10 is usually too narrow, unless the bands are inverted, so it needn't be nearer the real one than the gap without."], "structure": {"cell": {"a": 4.135, "c": 29.173}, "sites": [["Bi", "3a", 0, 0, 0], ["Bi", "3a", 0, 0, 0.2097], ["Te", "3a", 0, 0, 0.3957], ["S", "3a", 0, 0, 0.6035], ["S", "3a", 0, 0, 0.829]], "relaxed_in": "r²SCAN+rVV10", "starting_structure": "a calculated one, made by putting other elements into a structure from the Materials Project or the Crystallography Open Database and relaxing it with the learned potential PET-OMat"}, "values": {"host_band_gap_eV": 1.16, "stable_charges": [3, -1], "transition_levels": [{"charges": "+3/-1", "above_valence_band_eV": 0.24, "below_conduction_band_eV": 0.91}]}, "ground_state": {"method": "r²SCAN+rVV10", "program": "our DFT code", "energy_above_hull_meV_per_atom": 21, "magnetic_order": "none"}, "notes_on_the_results": {"notes": ["VASP then ran HSE06 on five of the defect's structures and on the perfect cell, with the atoms held. Those are the states that were stable in r²SCAN or might become so, and the hybrid hasn't tested any other charge. The valence-band top is the perfect cell's highest level, moved by HSE06's own step from its k-point to the true top, and the gap of 1.2 eV is HSE06's by our DFT code. These values leave out spin–orbit coupling, which narrows the ground state's gap by 0.73 eV. The step from the perfect cell's highest filled level to the valence-band top is 0.23 eV, by two HSE06 runs in our DFT code on r²SCAN+rVV10's structures: the perfect supercell at its one k-point, and the crystal's own cell on a k-mesh. Having only one k-point shifts that level, usually downwards through the exact exchange, and counting the step from it cancels that error.", "As the Fermi level rises through the gap, the defect's charge goes from +3 to −1. (+3/−1) lies 0.24 eV above the valence-band top and 0.91 eV below the conduction-band bottom. It takes more than one electron at once (negative U), and there the charge +2 lies 0.50 eV higher, +1 lies 0.50 eV higher and 0 lies 0.24 eV higher by a hydrogen-like estimate.", "Counting from the valence-band top, the study from r²SCAN+rVV10's energies, in the same gap, has (+3/−1) at 0.13 eV.", "At a charge of −1, it has 6 S at 2.88 to 3.07 Å, where Bi had 6 S at 2.76 to 2.97 Å. At a charge of +3, it has 6 S at 2.73 to 3.19 Å, where Bi had 6 S at 2.76 to 2.97 Å, and lies 0.4 Å off the site, and one S atom has moved 2.0 Å off its site, and two S have formed a bond of 2.05 Å.", "Spin–orbit coupling is left out, and could move a level in the 6p shell of Pb by half an eV or more, though hardly one in its 6s shell. That near the valence-band top, and at so high a charge, (+3/−1) may not lie in the gap at all, given the error of the correction for the cell's size."]}, "run_times": {"this_property": ["Our DFT code, r²SCAN single point, 2 runs (5 atoms): 4 s (100 k-points) and 9 s (338 k-points) on 4 vCPUs.", "Our DFT code, r²SCAN single point with band energies, 3 runs (5 atoms): from 5 s (200 k-points, bands at 7 k-points) to 20 s (200 k-points, bands at 104 k-points) on 4 vCPUs (Intel Xeon), summing to 31 s.", "Our DFT code, HSE06 single point with band energies (5 atoms, 121 k-points, bands at 4 k-points): 70 s on 16 vCPUs (Intel Xeon).", "Our DFT code, r²SCAN DFPT Γ-point phonons, permittivity and Born charges with their ground state (5 atoms, 200 k-points, 675-point k-mesh for the density and further k-points of its own for the field's response): 1.7 min on 4 vCPUs (AMD EPYC).", "pydefect, finite-size charge corrections, 25 runs: 2 to 4 s each on 4 vCPUs (AMD EPYC), summing to 61 s.", "Our DFT code, HSE06 single point of the perfect supercell for the step to the valence-band top (50 atoms, 1 k-point): 48 s on 16 vCPUs (Intel Xeon).", "Our DFT code, HSE06 single point with band edges for the step to the valence-band top (5 atoms, 147 k-points): 40 s on 16 vCPUs (Intel Xeon).", "Its runs, timed or not, include those on the perfect crystal, and the semilocal search for the defect's structures."]}}